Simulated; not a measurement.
{"formula": "K2NaAgSe2", "space_group": "Ibam", "property": "relaxed structure and formation energy", "method": {"name": "r²SCAN+rVV10", "program": "dft"}, "notes": ["A learned potential took the relaxation's first steps, and DFT finished it. No distortion of lower symmetry was looked for, except any that an order of spins or orbitals brings, so the crystal may be unstable against one.", "The hull is built from a list of measured and predicted phases of these elements, in the same method. Most of those were relaxed by a learned potential and then loosely by DFT, which in a few left the potential's cell as it was.", "In our tests the cohesive energies of 22 transition metals missed by 0.4 eV per atom on average, and a compound carries its elements' errors in proportion.", "The formation energy is relative to bcc K, bcc Na, fcc Ag and trigonal Se.", "Our list of phases has no other structure of this formula, so none was compared.", "r²SCAN+rVV10 puts Cu's and Ag's filled d levels too high, so such a compound's gap is typically 0.6 to 1.1 eV too narrow, and can close."], "structure": {"cell": {"a": 6.501, "b": 15.217, "c": 6.459}, "sites": [["K", "8j", 0.2411, 0.3279, 0], ["Na", "4a", 0, 0, 0.25], ["Ag", "4b", 0.5, 0, 0.25], ["Se", "8j", 0.2425, 0.6095, 0]], "relaxed_in": "r²SCAN+rVV10", "before_relaxation": {"source": "a calculated one from the Alexandria database", "space_group": "Ibam", "cell": {"a": 6.603, "b": 15.502, "c": 6.567}, "sites": [["K", "8j", 0.24, 0.3277, 0], ["Na", "4a", 0, 0, 0.25], ["Ag", "4b", 0.5, 0, 0.25], ["Se", "8j", 0.2417, 0.609, 0]]}}, "values": {"formation_energy_eV_per_atom": -1.05, "energy_above_hull_meV_per_atom": 10, "cohesive_energy_eV_per_atom": 2.97, "band_gap_eV": 1.68, "gap_is_direct": true, "least_direct_gap_eV": 1.68, "density_g_per_cm3": 3.82, "volume_Å3_per_atom": 26.62, "magnetic_order": "none", "dimensions_of_bonding": 3, "is_polar": false, "nearest_neighbours_Å": {"Ag–Se": 2.81, "Na–Se": 2.86, "K–Se": 3.29}, "neighbours": {"K": "5 Se at 3.29 to 3.49 Å, 2 Ag at 3.45 Å and 2 Na at 3.51 Å", "Na": "4 Se at 2.86 Å, 2 Na at 3.23 Å and 2 Ag at 3.25 Å [NaSe₄ tetrahedron]", "Ag": "4 Se at 2.81 Å, 2 Ag at 3.23 Å, 2 Na at 3.25 Å and 4 K at 3.45 Å [AgSe₄ tetrahedron]", "Se": "2 Ag at 2.81 Å, 2 Na at 2.86 Å and 5 K at 3.29 to 3.49 Å"}, "lowest_mixture_of_other_formulas": [{"formula": "KNaSe", "space_group": "Pnma", "share_of_atoms": 0.5, "formation_energy_eV_per_atom": -1.317, "structure_is_from": "the Materials Project"}, {"formula": "KAgSe", "space_group": "P6_3/mmc", "share_of_atoms": 0.5, "formation_energy_eV_per_atom": -0.803, "structure_is_by_analogy": true}], "energy_above_that_mixture_meV_per_atom": 10}, "notes_on_the_results": {"notes": ["Through its 4 Se, Na shares edges with 2 Na and 2 Ag, and corners with 4 Ag. Through its 4 Se, Ag shares edges with 2 Na and 2 Ag, and corners with 4 Na. That count leaves out K.", "The KAgSe in the mixture lies 8 meV per atom below a measured form, which is in space group P4/nmm (COD 1509424).", "No moments survive from a start with parallel spins.", "The band gap is direct, at Γ."], "on_the_method": {"known_error": "On compounds with a large volume per atom in our tests, it missed measured formation enthalpies by 0.06 eV per atom and volumes by 1.7% on average. Its competing phases and elements may have used any of our builds. Put on one zero, their energies agreed within 0.13 meV per atom in nine of ten, but about one magnetic run in fifty ended in another state."}}, "run_times": {"relaxation_and_ground_state": ["The learned potential PET-MAD, first guess at the structure, which DFT may not use (12 atoms): 12 s on 4 vCPUs (Intel Xeon).", "r²SCAN+rVV10 single point, 2 runs (12 atoms): 24 s (120 k-points) and 27 s (32 k-points, spin-polarised) on 4 vCPUs (Intel Xeon).", "r²SCAN+rVV10 relaxation (12 atoms, 32 k-points, 4 steps): 24 s on 4 vCPUs (Intel Xeon).", "r²SCAN+rVV10 single point with band energies (12 atoms, 32 k-points, bands at 47 k-points): 12 s on 16 vCPUs (Intel Xeon).", "r²SCAN+rVV10 single point with band energies (12 atoms, 32 k-points, bands at 5 k-points): 20 s on 4 vCPUs (Intel Xeon).", "Together these used 10 vCPU-minutes."]}}